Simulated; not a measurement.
{"material": "ZnO with Hf on 4.17% of the cation sites and compensating vacancies on 4.17% of the cation sites, stress-free", "wanted": "its permittivity, stiffness and piezoelectric constants", "series": ["ZnO with 2 X on cation sites and 2 cation vacancies, in a cell of 48 formula units, stress-free: the element X changes", "ZnO with n Hf on cation sites and n cation vacancies, in a cell of 48 formula units, stress-free: the number n changes"], "method": "Plane-wave PAW DFT in our DFT code, at 0 K, in a neutral periodic cell of 48 formula units, Zn44Hf2O48, with a smooth cutoff centred at 570 eV (510 in HSE06). Structures were searched with the learned potential PET-MAD, and relaxed on the forces of r²SCAN+rVV10. The cations are in one fixed quasi-random arrangement. Vacancies and guest anions are on the lowest sites that a search of the stress-free phase found. The cell's a and c are relaxed, and it keeps its hexagonal shape. Values in r²SCAN, PBEsol, LDA and HSE06 are each relaxed again in that functional, on its own lattice. Gaps are between the last filled and the first empty level on four k-points that include Γ, after a search for lower electronic states. Optical permittivities and Born charges are by perturbation theory, on k-points that our DFT code refines. The ions' harmonic response, the stiffness and the Berry phases are by finite differences on a shifted 2×2×2 k-mesh, and in HSE06 on those four points.", "definitions": "Permittivities are relative and at fixed strain, stiffnesses are at fixed field, and piezoelectric constants are the proper ones. All are those of one domain, with no part from moving walls, hopping defects or a change of phase. Axis 3 is c, from a cation to the anion that it bonds along c, and the tensors are averaged about it. d33f = e33/C33 and e31f = e31 − e33·C13/C33 are a clamped film's, kt² = e33²/(e33² + ε₀·ε33·C33), and the sound speed is the longitudinal one at open circuit. The effective polar frequency is that at which one vibration with all the Born charges' strength would give the ions' part of the permittivity. The shifts are means along axis 3, for a field or a strain along it, and linearity is tested only there. Coordinations are Hoppe's effective ones.", "known_errors": ["Mean errors of r²SCAN+rVV10 against measurements at room temperature, with marks that were set beforehand: undoped wurtzites' stiffness, 5% on 15 values (mark 10%); undoped wurtzites' piezoelectric constants, 17% on 6 values (mark 20%); undoped wurtzites' static permittivity, 8% on 5 values (mark 15%); d33 in wurtzite alloys other than AlScN, 57% on 4 values (mark 30%), which misses; their gain in d33, 37% on 6 changes with doping (mark 50%); wurtzites' optical permittivity, 12% on 11 values (mark 10%) and 37% on 5 changes with doping (mark 50%), which misses.", "For ZnO and its alloys alone, the sizes were off by these amounts: static permittivity +12 to +18% (2 values); constants e +9 to +43% (3 values); constants d +71 to +122% (2 values); stiffness −19 to +14% (5 values); optical permittivity +13 to +20% (7 values).", "Most alloys' measured values are films' or resonators', and laboratories differ by up to about half, so that error may not all be the method's. Strained films, GaN's piezoelectric constants and hosts other than AlN, GaN and ZnO weren't checked against measurements.", "Against denser k-meshes, in three alloys, the semilocal permittivities, stiffnesses and e33 moved by 0.2% at most, and the shears' e by under 2%.", "In 8 polar cells VASP, along our DFT code's patterns of shifts, differed on average by 12.6% in the ions' part of ε33, 1.2% in e33 and 0.3% in C33.", "In 12 nitride alloys, the standard deviation between two or three quasi-random arrangements was 0 to 8% in e33, 1 to 12% in d33f and 0 to 5% in ε33."], "doubts": ["Some of these results are doubtful; see the notes after them."], "phases": {"wurtzite": {"static_permittivity_33": {"r²SCAN+rVV10": 10.8, "r²SCAN": 10.94, "PBEsol": 11.95, "LDA": 11.19, "HSE06": 10.4}, "static_permittivity_11": {"r²SCAN+rVV10": 9.0, "r²SCAN": 9.07, "PBEsol": 10.1, "LDA": 9.54, "HSE06": 8.46}, "optical_permittivity_33": {"r²SCAN+rVV10": 4.34, "r²SCAN": 4.29, "PBEsol": 5.09, "LDA": 4.93, "HSE06": 3.73}, "optical_permittivity_11": {"r²SCAN+rVV10": 4.27, "r²SCAN": 4.22, "PBEsol": 5.01, "LDA": 4.86, "HSE06": 3.67}, "e33_C_per_m2": {"r²SCAN+rVV10": 1.24, "r²SCAN": 0.98, "PBEsol": 0.93, "LDA": 1.14, "HSE06": 0.72}, "e31_C_per_m2": {"r²SCAN+rVV10": -0.63, "r²SCAN": -0.6, "PBEsol": -0.6, "LDA": -0.64, "HSE06": -0.53}, "e15_C_per_m2": {"r²SCAN+rVV10": -0.5, "r²SCAN": -0.47, "PBEsol": -0.46, "LDA": -0.5, "HSE06": -0.4}, "d33_pm_per_V": {"r²SCAN+rVV10": 17.5, "r²SCAN": 14.5, "PBEsol": 14.0, "LDA": 14.7, "HSE06": 11.5}, "d31_pm_per_V": {"r²SCAN+rVV10": -8.1, "r²SCAN": -6.8, "PBEsol": -6.7, "LDA": -7.0, "HSE06": -5.3}, "d15_pm_per_V": {"r²SCAN+rVV10": -14.5, "r²SCAN": -13.1, "PBEsol": -13.8, "LDA": -14.3, "HSE06": -10.2}, "d33f_pm_per_V": {"r²SCAN+rVV10": 7.49, "r²SCAN": 6.17, "PBEsol": 5.94, "LDA": 6.33, "HSE06": 4.89}, "e31f_C_per_m2": {"r²SCAN+rVV10": -1.4, "r²SCAN": -1.2, "PBEsol": -1.16, "LDA": -1.31, "HSE06": -0.97}, "thickness_coupling_kt2_percent": {"r²SCAN+rVV10": 8.9, "r²SCAN": 5.9, "PBEsol": 5.0, "LDA": 6.8, "HSE06": 3.7}, "C33_GPa": {"r²SCAN+rVV10": 166, "r²SCAN": 159, "PBEsol": 157, "LDA": 180, "HSE06": 146}, "C11_GPa": {"r²SCAN+rVV10": 185, "r²SCAN": 185, "PBEsol": 178, "LDA": 193, "HSE06": 188}, "C12_GPa": {"r²SCAN+rVV10": 117, "r²SCAN": 112, "PBEsol": 108, "LDA": 120, "HSE06": 106}, "C13_GPa": {"r²SCAN+rVV10": 103, "r²SCAN": 98, "PBEsol": 94, "LDA": 107, "HSE06": 90}, "C44_GPa": {"r²SCAN+rVV10": 34, "r²SCAN": 36, "PBEsol": 34, "LDA": 35, "HSE06": 40}, "sound_speed_along_c_km_per_s": {"r²SCAN+rVV10": 5.54, "r²SCAN": 5.38, "PBEsol": 5.3, "LDA": 5.63, "HSE06": 5.13}, "gap_eV": {"r²SCAN+rVV10": 1.01, "r²SCAN": 1.03, "PBEsol": 0.53, "LDA": 0.61, "HSE06": 2.22}, "lattice_constants_A": {"r²SCAN+rVV10": [3.247, 5.131], "r²SCAN": [3.257, 5.157], "PBEsol": [3.249, 5.16], "LDA": [3.208, 5.094], "HSE06": [3.271, 5.181]}, "what_explains_them_in_r²SCAN+rVV10": {"c_over_a": 1.58, "mean_u": 0.3878, "least_and_most_buckling_of_a_column_A": [0.33, 0.63], "volume_per_cation_site_A3": 23.43, "density_g_per_cm3": 5.909, "by_element": {"Zn": {"coordination": 4.0, "bond_A": 1.965, "bader_charge_e": 1.29, "born_charge_11_33_e": [2.08, 2.13], "shift_against_O_pm_per_MV_per_cm": 0.36, "shift_against_O_pm_per_percent_of_strain": 1.39}, "Hf": {"coordination": 4.0, "bond_A": 1.972, "bader_charge_e": 2.59, "born_charge_11_33_e": [3.86, 4.51], "shift_against_O_pm_per_MV_per_cm": 0.91, "shift_against_O_pm_per_percent_of_strain": 0.25}, "O": {"coordination": 3.8, "bond_A": 1.966, "bader_charge_e": -1.29, "born_charge_11_33_e": [-2.07, -2.14]}}, "largest_shear_stress_that_the_held_shape_leaves_GPa": 0.3, "vacancies'_and_guest_anions'_sites": [{"what": "cation vacancy", "bonded_sites": ["O", "O", "O", "O"], "nearest_dopant_A": 3.2, "nearest_vacancy_A": 3.2}, {"what": "cation vacancy", "bonded_sites": ["O", "O", "O", "O"], "nearest_dopant_A": 3.2, "nearest_vacancy_A": 3.2}], "effective_polar_frequency_11_33_per_cm": [387, 343], "ions'_part_of_the_permittivity_33": {"linear": 6.46, "between fields of ±1 MV/cm": 6.47}, "with_the_ions_clamped": {"e33_C_per_m2": -0.6, "C33_GPa": 306}, "ions'_part_of_e33_C_per_m2": {"linear": 1.84, "between strains of ±0.5%": 1.84}}}}, "changes": {"from": "ZnO, stress-free", "the wurtzite phase's static permittivity along c": {"r²SCAN+rVV10": 1.28, "r²SCAN": 1.29, "PBEsol": 1.09, "LDA": 1.08, "HSE06": 1.36, "methods_agree_on_the_sign": "yes"}, "the wurtzite phase's e33, in C/m²": {"r²SCAN+rVV10": -0.09, "r²SCAN": -0.28, "PBEsol": -0.32, "LDA": -0.18, "HSE06": -0.44, "methods_agree_on_the_sign": "yes"}, "the wurtzite phase's d33 with its plane clamped, in pm/V": {"r²SCAN+rVV10": 1.54, "r²SCAN": 0.46, "PBEsol": 0.19, "LDA": 0.82, "HSE06": -0.41, "methods_agree_on_the_sign": "no"}, "the wurtzite phase's thickness coupling kt², in %": {"r²SCAN+rVV10": 0.3, "r²SCAN": -1.9, "PBEsol": -1.9, "LDA": -0.7, "HSE06": -3.4, "methods_agree_on_the_sign": "no"}, "the wurtzite phase's C33, in GPa": {"r²SCAN+rVV10": -57, "r²SCAN": -62, "PBEsol": -60, "LDA": -59, "HSE06": -73, "methods_agree_on_the_sign": "yes"}}, "r²SCAN+rVV10_structure_of_the_wurtzite_phase": {"cell_A": [[9.741, 0.0, 0.0], [0.0, 11.248, 0.0], [0.0, 0.0, 10.263]], "fractional_positions": {"Zn": "0.0016 0.0035 0.9944; 0.1732 0.2463 0.0042; 0.0045 0.1670 0.2476; 0.1660 0.4108 0.2489; 0.0018 0.0024 0.5053; 0.1699 0.2524 0.4953; 0.0029 0.1690 0.7489; 0.1683 0.4141 0.7513; 0.0021 0.4960 0.0027; 0.1670 0.7526 0.9949; 0.0021 0.6614 0.2545; 0.1493 0.9090 0.2357; 0.0002 0.4987 0.5031; 0.1649 0.7497 0.5072; 0.0017 0.6656 0.7529; 0.1785 0.9238 0.7526; 0.3402 0.0071 0.0328; 0.4963 0.2455 0.0024; 0.4874 0.4062 0.2521; 0.5066 0.2555 0.4996; 0.3350 0.1591 0.7419; 0.4973 0.4152 0.7524; 0.3319 0.4998 0.0037; 0.4920 0.7603 0.9969; 0.3245 0.6666 0.2534; 0.3320 0.5013 0.5011; 0.4966 0.7517 0.5118; 0.3325 0.6662 0.7527; 0.4933 0.9251 0.7460; 0.6624 0.0008 0.0056; 0.8326 0.2456 0.0037; 0.6589 0.1598 0.2472; 0.8354 0.4074 0.2513; 0.6741 0.0023 0.5006; 0.8363 0.2491 0.4980; 0.6680 0.1675 0.7501; 0.8350 0.4149 0.7539; 0.6641 0.4934 0.9975; 0.8393 0.7542 0.9943; 0.8278 0.9280 0.2526; 0.6683 0.4963 0.5101; 0.8375 0.7531 0.5107; 0.6656 0.6676 0.7641; 0.8338 0.9200 0.7521", "Hf": "0.3449 0.0038 0.4158; 0.6630 0.6713 0.2461", "O": "0.9943 0.0006 0.1876; 0.1570 0.2540 0.1883; 0.0035 0.1657 0.4426; 0.1664 0.4202 0.4426; 0.0037 0.9991 0.6957; 0.1694 0.2501 0.6890; 0.0008 0.1689 0.9393; 0.1679 0.4161 0.9421; 0.9950 0.4997 0.1949; 0.1607 0.7443 0.1888; 0.9984 0.6674 0.4460; 0.1646 0.9144 0.4384; 0.0004 0.4999 0.6947; 0.1664 0.7530 0.6974; 0.0007 0.6646 0.9449; 0.1745 0.9211 0.9476; 0.3240 0.9909 0.2224; 0.5132 0.2552 0.1862; 0.3404 0.1735 0.4507; 0.5018 0.4234 0.4437; 0.3332 0.9985 0.6625; 0.5015 0.2512 0.6920; 0.3341 0.1599 0.9366; 0.4970 0.4167 0.9433; 0.3305 0.5014 0.1961; 0.4930 0.7367 0.1877; 0.3332 0.6706 0.4457; 0.5121 0.9128 0.4515; 0.3332 0.5014 0.6924; 0.5019 0.7506 0.7011; 0.3326 0.6663 0.9437; 0.4933 0.9230 0.9399; 0.6669 0.9982 0.1914; 0.8319 0.2459 0.1949; 0.6691 0.1673 0.4431; 0.8324 0.4186 0.4437; 0.6680 0.0002 0.6927; 0.8350 0.2511 0.6902; 0.6670 0.1663 0.9397; 0.8329 0.4155 0.9460; 0.6674 0.5026 0.1968; 0.8351 0.7524 0.1938; 0.6667 0.6680 0.4405; 0.8391 0.9148 0.4447; 0.6671 0.5028 0.6997; 0.8315 0.7490 0.6997; 0.6660 0.6679 0.9602; 0.8333 0.9182 0.9427"}}, "notes_on_the_results": {"doubts": ["In PBEsol the wurtzite phase's gap is under 0.6 eV, where a functional's error in the gap can weigh heavily on the responses."]}, "run_times": ["one phase's search with PET-MAD, and its r²SCAN+rVV10 relaxations in our DFT code, 2 runs (94 atoms): 925 to 1,646 s each on 8 vCPUs (Intel Xeon).", "r²SCAN+rVV10 relaxations and responses to fields and strains, for 1 phase, in our DFT code (94 atoms): 124 s on one H100.", "the phases relaxed again in r²SCAN, in our DFT code, with steps from PET-MAD (94 atoms): 46 s on 8 vCPUs (Intel Xeon).", "r²SCAN relaxations and responses to fields and strains, for 1 phase, in our DFT code (94 atoms): 12,041 s on 16 vCPUs (Intel Xeon).", "the phases relaxed again in PBEsol, in our DFT code, with steps from PET-MAD (94 atoms): 137 s on 8 vCPUs (Intel Xeon).", "PBEsol relaxations and responses to fields and strains, for 1 phase, in our DFT code (94 atoms): 6,424 s on 16 vCPUs (Intel Xeon).", "the phases relaxed again in LDA, in our DFT code, with steps from PET-MAD (94 atoms): 45 s on 8 vCPUs (AMD EPYC).", "LDA relaxations and responses to fields and strains, for 1 phase, in our DFT code (94 atoms): 4,621 s on 16 vCPUs (Intel Xeon).", "HSE06 relaxations and responses to fields and strains, for 1 phase, in our DFT code (94 atoms): 10,973 s on 16 vCPUs (Intel Xeon)."]}